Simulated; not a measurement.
{"formula": "Hf5Ru4In", "space_group": "P4/mmm", "property": "electric field gradients and quadrupole couplings", "method": {"name": "r²SCAN", "program": "dft", "known_error": "In our tests on 74 crystals, 83 quadrupole couplings of various elements lay typically 10% from the measured ones, and within 25% four times in five, though small ones can be far off."}, "notes": ["The gradients are for atoms at rest. Vzz is the tensor's principal value of largest size. A coupling is the size of eQVzz/h, for the isotope's tabulated quadrupole moment Q (Stone, IAEA, INDC(NDS)-0833, 2021). A site's number counts its element's sites in the structure's order.", "Spin–orbit coupling is left out, which can move the gradients at and beside Hf and In. In our tests it moved some heavy elements' by next to nothing, and Bi's in Bi₂Se₃ by over half."], "structure": {"cell": {"a": 3.194, "c": 17.582}, "sites": [["Hf", "1a", 0, 0, 0], ["Hf", "2g", 0, 0, 0.1855], ["Hf", "2g", 0, 0, 0.3716], ["Ru", "2h", 0.5, 0.5, 0.0923], ["Ru", "2h", 0.5, 0.5, 0.2782], ["In", "1d", 0.5, 0.5, 0.5]], "relaxed_in": "r²SCAN", "starting_structure": "a calculated one from the Alexandria database"}, "values": {"sites": {"Hf1": {"Vzz_1e21_V_per_m2": -2.2, "asymmetry": 0.0, "isotope": "177Hf", "quadrupole_coupling_size_MHz": 180, "highest_NQR_line_MHz": 38.5}, "Hf2": {"Vzz_1e21_V_per_m2": -2.95, "asymmetry": 0.0, "isotope": "177Hf", "quadrupole_coupling_size_MHz": 240, "highest_NQR_line_MHz": 51.5}, "Hf3": {"Vzz_1e21_V_per_m2": 5.49, "asymmetry": 0.0, "isotope": "177Hf", "quadrupole_coupling_size_MHz": 447, "highest_NQR_line_MHz": 95.9}, "Ru1": {"Vzz_1e21_V_per_m2": 2.57, "asymmetry": 0.0, "isotope": "101Ru", "quadrupole_coupling_size_MHz": 28.6, "highest_NQR_line_MHz": 8.58}, "Ru2": {"Vzz_1e21_V_per_m2": 1.58, "asymmetry": 0.0, "isotope": "101Ru", "quadrupole_coupling_size_MHz": 17.6, "highest_NQR_line_MHz": 5.28}, "In": {"Vzz_1e21_V_per_m2": -6.96, "asymmetry": 0.0, "Vzz_axis": "along c", "isotope": "115In", "quadrupole_coupling_size_MHz": 130, "highest_NQR_line_MHz": 21.7}}}, "ground_state": {"method": "r²SCAN", "program": "dft", "energy_above_hull_meV_per_atom": 45, "magnetic_order": "none"}, "notes_on_the_results": {"notes": ["By Löwdin's projections, In's p orbital along the axis of Vzz holds 0.95 electrons, and the two across it 0.77 each on average. These counts move charge from anions to cations, so they compare only between sites with like neighbours, and to about 0.03 electron. In our tests an imbalance of under 0.2 electron followed the gradient poorly.", "At Hf1, Hf2, Hf3, Ru1 and Ru2, a coarser mesh of k-points may change the gradient by up to a quarter, or by 0.04 × 10²¹ V/m² where it is small."]}, "run_times": {"this_property": ["r²SCAN single point with electric field gradients (10 atoms, 2,166 k-points): 31 s on 16 vCPUs (Intel Xeon).", "r²SCAN single point with electric field gradients (10 atoms, 1,024 k-points): 73 s on 4 vCPUs (Intel Xeon).", "r²SCAN single point (10 atoms, 484 k-points): 39 s on 4 vCPUs (AMD EPYC).", "Together these used 16 vCPU-minutes."]}}